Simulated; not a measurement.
{"formula": "NaAgZrSe3", "space_group": "P2_1/m", "property": "relaxed structure and formation energy", "method": {"name": "r²SCAN", "program": "dft", "known_error": "On compounds other than oxides and halides in our tests, it missed measured formation enthalpies by 0.06 eV per atom and volumes by 1.6% on average. Its competing phases and elements may have used any of our builds. Put on one zero, their energies agreed within 0.13 meV per atom in nine of ten, but about one magnetic run in fifty ended in another state."}, "notes": ["A learned potential took the relaxation's first steps, and DFT finished it. No distortion of lower symmetry was looked for, except any that an order of spins or orbitals brings, so the crystal may be unstable against one.", "The hull is built from a list of measured and predicted phases of these elements, in the same method. Most of those were relaxed by a learned potential and then loosely by DFT, which in a few left the potential's cell as it was.", "In our tests the cohesive energies of 22 transition metals missed by 0.4 eV per atom on average, and a compound carries its elements' errors in proportion.", "A label such as Se1 counts that element's sites, in the structure's order.", "The formation energy is relative to bcc Na, fcc Ag, ω-Zr (lower in r²SCAN than its usual form) and trigonal Se.", "Our list of phases has no other structure of this formula, so none was compared.", "r²SCAN puts Cu's and Ag's filled d levels too high, so such a compound's gap is typically 0.6 to 1.1 eV too narrow, and can close."], "caution": "Some of these results are doubtful; see the notes after them.", "values": {"formation_energy_eV_per_atom": -1.186, "energy_above_hull_meV_per_atom": 16, "cohesive_energy_eV_per_atom": 4.06, "band_gap_eV": 0.68, "gap_is_direct": false, "least_direct_gap_eV": 0.76, "density_g_per_cm3": 5.34, "volume_Å3_per_atom": 23.77, "magnetic_order": "none", "dimensions_of_bonding": 3, "is_polar": false, "nearest_neighbours_Å": {"Ag–Se": 2.57, "Zr–Se": 2.67, "Na–Se": 3.06}, "neighbours": {"Na": "7 Se at 3.06 to 3.43 Å [1 more Se at 4.03 Å]", "Ag": "4 Se (1 at 2.57, 2 at 2.68 and 1 at 2.84 Å), 2 Ag at 2.79 Å and 2 Zr at 3.18 Å [AgSe₄ tetrahedron, uneven bonds, angles 94 to 119°]", "Zr": "6 Se at 2.67 to 2.80 Å and 2 Ag at 3.18 Å [ZrSe₆ octahedron, angles 82 to 105°]", "Se1": "1 Ag at 2.57 Å, 2 Zr at 2.71 Å and 2 Na at 3.34 Å", "Se2": "3 Zr (2 at 2.75 and 1 at 2.80 Å) and 2 Na at 3.06 Å", "Se3": "1 Zr at 2.67 Å, 3 Ag (2 at 2.68 and 1 at 2.84 Å) and 3 Na (2 at 3.14 and 1 at 3.43 Å)"}, "shortest_distances_of_other_pairs_Å": {"Na–Ag": 3.59, "Na–Zr": 3.89, "Na–Na": 3.93, "Zr–Zr": 3.93}, "lowest_mixture_of_other_formulas": [{"formula": "Na2ZrSe3", "space_group": "C2/m", "share_of_atoms": 0.5, "formation_energy_eV_per_atom": -1.549, "structure_is_from": "the Materials Project"}, {"formula": "Ag2Se", "space_group": "P2_12_12_1", "share_of_atoms": 0.25, "formation_energy_eV_per_atom": -0.132, "structure_is_from": "the Materials Project"}, {"formula": "ZrSe2", "space_group": "P-3m1", "share_of_atoms": 0.25, "formation_energy_eV_per_atom": -1.577, "structure_is_from": "the Materials Project"}], "energy_above_that_mixture_meV_per_atom": 16}, "structure": {"cell": {"a": 7.772, "b": 3.93, "c": 9.707, "beta": 105.86}, "sites": [["Na", "2e", 0.257, 0.25, 0.2965], ["Ag", "2e", 0.0776, 0.25, 0.5998], ["Zr", "2e", 0.688, 0.25, 0.1661], ["Se", "2e", 0.0857, 0.25, 0.8658], ["Se", "2e", 0.5684, 0.25, 0.8663], ["Se", "2e", 0.7106, 0.25, 0.4458]], "relaxed_in": "r²SCAN", "before_relaxation": {"source": "a calculated one from the Alexandria database", "space_group": "P2_1/m", "cell": {"a": 7.834, "b": 3.94, "c": 9.78, "beta": 105.93}, "sites": [["Na", "2e", 0.2485, 0.25, 0.2919], ["Ag", "2e", 0.078, 0.25, 0.6027], ["Zr", "2e", 0.687, 0.25, 0.1675], ["Se", "2e", 0.088, 0.25, 0.869], ["Se", "2e", 0.5691, 0.25, 0.8668], ["Se", "2e", 0.711, 0.25, 0.4466]]}}, "notes_on_the_results": {"notes": ["With a gap as narrow as this crystal's, r²SCAN can put the wrong valley lowest, as it does in Ge.", "Through its 7 Se, Na shares faces with 2 Na and 1 Zr, edges with 2 Na, 3 Ag and 1 Zr, and corners with 5 Ag and 8 Zr. Through its 4 Se, Ag shares edges with 3 Na, 2 Ag and 2 Zr, and corners with 5 Na, 2 Ag (Ag–Se–Ag 94°) and 1 Zr. Through its 6 Se, Zr shares a face with 1 Na, edges with 1 Na, 2 Ag and 4 Zr, and corners with 8 Na and 1 Ag.", "No moments survive from a start with parallel spins.", "The band gap is indirect, from Γ to the zone-boundary point k = (0, 0, 0.5). The least direct gap lies at Γ. Here k is in the reciprocal axes of the conventional cell."]}, "run_times": {"relaxation_and_ground_state": ["The learned potential PET-MAD, first guess at the structure, which DFT may not use (12 atoms): 12 s on 4 vCPUs (AMD EPYC).", "r²SCAN single point, 3 runs (12 atoms): from 19 s (36 k-points, spin-polarised) to 28 s (140 k-points) on 4 vCPUs (Intel Xeon), summing to 74 s.", "r²SCAN relaxation (12 atoms, 60 k-points, 6 steps): 12 s on 16 vCPUs (Intel Xeon).", "r²SCAN single point with band energies (12 atoms, 80 k-points, bands at 137 k-points): 49 s on 16 vCPUs (Intel Xeon).", "r²SCAN single point with band energies, 2 runs (12 atoms, 80 k-points): 22 s (bands at 11 k-points) and 39 s (bands at 21 k-points) on 4 vCPUs (Intel Xeon).", "Together these used 26 vCPU-minutes."]}}